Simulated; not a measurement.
{"formula": "Ca2ScHfP4", "space_group": "P2/m", "property": "Bader charges", "method": {"name": "r²SCAN, with Bader's analysis of the density", "program": "our DFT code", "known_error": "In our tests on over 100 crystals, our DFT code's and VASP's mean charges of an element differed by 0.01 e in the median, and by about 0.3 e at most, in perchlorates, where our DFT code's match a calculation with all the electrons."}, "notes": ["A Bader charge is not an oxidation state: in a salt it's usually smaller, and in an alloy it also counts how the atoms share the space.", "Our own script averages the atoms' charges, and gives any maximum of the density on a bond between two like atoms of a non-metal or metalloid to those atoms.", "Electrons between the atoms, as in an electride, count as an atom's unless the density has a maximum there.", "The values leave out spin–orbit coupling."], "values": {"mean_charges_e": {"Ca": 1.43, "Sc": 1.72, "Hf": 1.97, "P": -1.63}, "mean_basin_volumes_Å3": {"Ca": 13.3, "Sc": 10.7, "Hf": 13.5, "P": 29.7}}, "structure": {"cell": {"a": 6.685, "b": 3.854, "c": 6.953, "beta": 108.61}, "sites": [["Ca", "1a", 0, 0, 0], ["Ca", "1e", 0.5, 0.5, 0], ["Sc", "1f", 0, 0.5, 0.5], ["Hf", "1g", 0.5, 0, 0.5], ["P", "2m", 0.2445, 0, 0.7212], ["P", "2n", 0.2633, 0.5, 0.2791]], "relaxed_in": "r²SCAN", "starting_structure": "a calculated one from the Alexandria database"}, "ground_state": {"method": "r²SCAN", "program": "our DFT code", "energy_above_hull_meV_per_atom": 67, "magnetic_order": "none"}, "run_times": {"this_property": ["Our DFT code, r²SCAN single point with Bader charges (8 atoms, 490 k-points): 8 s on 16 vCPUs (AMD EPYC)."]}}